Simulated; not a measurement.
{"material": "amorphous SiO₂/largely crystalline HfO₂ with an oxide layer of 75% Ge and 25% Po", "family": "dipole layers between amorphous silica and largely crystalline hafnia", "design": {"dopant": "Po", "codopant": "Ge", "share": 75}, "added_cations_1e14_per_cm2": {"Ge": 5.44, "Po": 1.81}, "method": "Learned potentials made this structure. NEP89 quenched the two films, and PET-MAD relaxed them, and then, with every mass set to 25 u, melted the middle of the stack at 5000 K, held it at 3200 K for 4.5 ps, cooled it to 1400 K in 9 ps and then to 100 K, and relaxed it. r²SCAN at 500 eV (PAW, Γ point, dipole correction) then relaxed it for up to 12 steps, towards 0.12 eV/Å. Atoms tagged 0 stayed where the potentials put them, and those tagged 2 moved as one body. The undoped stacks' and crystalline oxides' values were calculated beforehand in the DFT code, with the same PAW files. A threshold shift is the vacuum step of a blank, which is the same stack with a layer of HfO₂, less this stack's.", "check_against_measurements": "This method missed its check: for six elements, differences between mean shifts were 0.32 V off, where 0.25 was allowed and predicting no change gives 0.44. That supports a large change's direction, and not its size. The other quantities are unchecked. No measured shift was compared for Ge. No measured shift was compared for Po.", "limits": "There is no silicon channel, gate metal or fixed charge, and the layer was put at the interface by hand. The potentials have no explicit long-range electrostatics. PET-MAD's energies favour large dipoles more than r²SCAN's do, so it probably exaggerates differences between layers. The slab's free faces can set its gap. The melt's height is fixed by an assumed volume for each oxide, which the added thickness mostly repeats.", "note": "This is one small glass. Its step scatters from glass to glass by 0.6 to 1.2 V, depending on the layer, so only the mean of many is a prediction. A state's shares are as the DFT code divides it among the atoms, and another division would give other shares.", "zero_of_the_shifts": "The blank only adds HfO₂ to HfO₂, which should shift nothing, yet its vacuum step lies 0.26 ± 0.05 V from that of the stack with no layer, for an unknown cause. So the zero of these shifts is unsure by about that much, and those from the blank were mostly more negative than the measured ones.", "threshold_shift_of_all_cells_V": {"mean": -0.609, "standard_error": 0.074, "cells": 126, "mean_from_the_stack_with_no_layer": -0.348}, "r2SCAN": {"vacuum_step_hafnia_less_silica_eV": -0.119, "slab_gap_eV": 2.882, "highest_filled_state_shares": {"O": 0.94, "Si": 0.0, "Hf": 0.05, "Ge": 0.0, "Po": 0.0}, "lowest_empty_state_shares": {"O": 0.47, "Si": 0.01, "Hf": 0.05, "Ge": 0.07, "Po": 0.41}, "threshold_shift_V": -1.672, "largest_force_left_eV_per_angstrom": 0.095, "dopants": {"Ge": {"effective_coordination_number": 4.05, "oxygen_bond_angstrom": 1.77, "share_of_its_oxygens_on_Si": 0.05, "share_of_its_oxygens_on_Hf": 0.65}, "Po": {"effective_coordination_number": 3.42, "oxygen_bond_angstrom": 2.05, "share_of_its_oxygens_on_Si": 0.14, "share_of_its_oxygens_on_Hf": 0.71}}, "Si_O_Si_bridges": 47, "oxygens_on_one_Si": 2, "O_O_bonds": 0}, "structure_from_the_learned_potentials": {"cell_angstrom": [10.5, 10.5, 29.0], "elements": "O O Si O Si O Si O O O O Si O Si O O Si O O O O O O Si O O O O Si O O O Si Si Si O O Si O O Si O Si O O Si Si O O Si O Si Si O Si Si O O O O O O O O O O O Si O O Si Si Hf O O Hf O Hf Hf O O O O O O Hf O Hf O O O O O Hf Hf O Hf Hf O O Hf Hf O O Hf Hf Hf O O Hf O Hf O O O O O O Hf Hf O O O Hf O Hf O O O O O O O O O O O O Hf O O O Hf Hf O Ge O Po O O Po O O Ge O O O Ge O Ge O O Ge O Ge O O O", "tags": "111000110001001010101111110011110111101001001100010100001011100110110101222222112212222211212222122111211211212111222212121211211121111121121121111111111111111111111111", "positions_angstrom": [[7.407, 2.898, 10.235], [3.464, 5.432, 9.816], [0.544, 6.242, 10.656], [10.055, 2.446, 8.832], [4.059, 4.326, 5.882], [10.076, 6.903, 7.674], [3.366, 6.178, 11.238], [9.137, 3.71, 12.215], [9.13, 8.247, 5.795], [6.52, 6.773, 7.637], [8.006, 0.011, 5.727], [4.395, 8.832, 10.431], [5.602, 4.932, 5.816], [1.937, 6.441, 5.574], [1.16, 7.329, 9.624], [5.473, 0.71, 6.464], [6.214, 5.436, 11.76], [7.048, 4.171, 7.869], [7.165, 6.768, 12.006], [9.766, 10.467, 7.58], [8.872, 0.331, 9.987], [5.634, 8.044, 9.815], [3.738, 9.642, 9.195], [3.063, 0.618, 9.239], [4.922, 3.34, 9.183], [9.769, 6.899, 11.389], [3.003, 5.303, 5.036], [2.064, 6.485, 7.199], [8.793, 0.157, 11.581], [6.592, 3.997, 12.427], [2.138, 3.285, 9.125], [7.427, 6.2, 14.617], [3.913, 1.186, 6.308], [8.322, 7.626, 11.219], [6.459, 3.856, 9.34], [4.764, 9.827, 11.668], [1.792, 5.908, 11.718], [9.46, 9.825, 6.09], [6.366, 5.265, 10.151], [7.665, 1.368, 7.922], [1.809, 9.397, 5.831], [8.11, 7.764, 9.616], [6.841, 5.403, 6.813], [6.835, 9.361, 7.84], [8.275, 9.126, 11.915], [0.637, 3.255, 9.738], [6.793, 7.977, 8.696], [0.389, 10.054, 5.306], [3.007, 0.001, 5.599], [3.976, 0.727, 11.95], [3.948, 2.685, 5.59], [3.52, 4.109, 8.897], [1.074, 7.456, 8.034], [0.328, 6.162, 5.269], [9.141, 1.09, 8.596], [9.542, 6.713, 6.147], [4.772, 1.51, 13.096], [3.537, 4.511, 7.362], [3.861, 1.401, 10.458], [6.851, 2.439, 14.978], [0.183, 4.801, 9.985], [3.166, 1.264, 7.754], [1.465, 8.93, 7.394], [0.853, 2.457, 11.161], [4.644, 5.744, 12.15], [2.218, 7.992, 5.069], [10.356, 0.201, 12.06], [7.788, 2.979, 11.853], [8.254, 5.712, 6.034], [1.548, 0.397, 9.843], [6.946, 0.243, 6.97], [1.156, 0.859, 11.375], [9.819, 8.838, 23.527], [2.815, 2.341, 21.958], [8.064, 4.745, 23.953], [8.068, 0.931, 22.438], [9.814, 2.343, 21.955], [4.566, 0.931, 22.441], [3.205, 4.608, 15.876], [9.89, 2.232, 17.544], [2.816, 7.589, 21.942], [1.067, 9.983, 23.959], [1.302, 8.765, 19.826], [8.07, 9.987, 23.959], [9.818, 5.062, 22.139], [6.318, 8.84, 23.531], [6.316, 10.316, 22.149], [1.069, 6.176, 22.421], [8.837, 7.788, 15.981], [7.978, 4.587, 16.677], [4.564, 9.986, 23.964], [2.516, 0.757, 17.992], [9.822, 7.589, 21.939], [2.818, 3.594, 23.54], [6.317, 3.598, 23.535], [8.065, 2.301, 23.91], [4.907, 5.229, 18.831], [9.816, 3.595, 23.537], [9.819, 10.316, 22.143], [5.502, 7.957, 15.997], [6.154, 2.23, 19.839], [9.222, 5.753, 15.562], [4.568, 2.299, 23.915], [4.314, 3.326, 19.417], [6.679, 7.982, 19.861], [1.067, 0.93, 22.437], [0.935, 4.881, 18.714], [3.527, 8.167, 18.061], [1.067, 7.54, 23.897], [9.863, 9.038, 20.184], [1.068, 4.739, 23.955], [2.677, 7.416, 19.723], [10.472, 5.927, 14.033], [4.644, 6.674, 20.28], [6.317, 5.062, 22.133], [8.07, 7.547, 23.893], [6.312, 2.342, 21.954], [2.819, 5.059, 22.141], [2.793, 1.752, 19.692], [8.068, 6.18, 22.419], [9.598, 10.433, 18.729], [4.569, 4.743, 23.955], [1.365, 3.137, 19.474], [2.817, 8.838, 23.529], [0.974, 0.912, 20.379], [6.411, 3.411, 16.665], [1.063, 2.296, 23.912], [4.619, 0.967, 20.317], [1.616, 3.856, 16.87], [2.887, 5.62, 18.447], [6.319, 7.592, 21.94], [6.487, 6.54, 18.374], [8.992, 7.961, 18.585], [9.53, 4.13, 19.414], [8.032, 1.568, 20.244], [3.092, 6.574, 15.638], [4.571, 7.546, 23.893], [10.096, 5.796, 17.425], [8.303, 5.52, 18.61], [2.817, 10.314, 22.146], [2.968, 9.479, 15.692], [5.032, 4.882, 16.841], [4.568, 6.178, 22.42], [9.912, 2.036, 19.559], [2.476, 4.128, 14.148], [6.382, 10.48, 17.187], [10.075, 3.591, 15.06], [0.576, 4.164, 13.267], [1.269, 1.269, 15.56], [4.406, 2.791, 15.729], [7.128, 8.165, 14.812], [6.711, 4.006, 18.884], [7.876, 1.342, 12.232], [1.808, 10.427, 16.613], [5.477, 0.113, 15.641], [6.356, 1.649, 17.802], [1.13, 6.146, 20.256], [0.448, 2.628, 16.275], [2.402, 0.559, 12.371], [3.73, 8.024, 16.349], [6.109, 9.457, 18.526], [7.942, 10.022, 16.448], [5.308, 1.645, 14.745], [7.956, 9.197, 20.694], [9.32, 9.221, 17.333], [0.445, 9.302, 16.66], [3.393, 7.77, 11.085], [7.987, 6.386, 20.384]]}, "structure_after_r2SCAN": {"cell_angstrom": [10.5, 10.5, 29.0], "elements": "O O Si O Si O Si O O O O Si O Si O O Si O O O O O O Si O O O O Si O O O Si Si Si O O Si O O Si O Si O O Si Si O O Si O Si Si O Si Si O O O O O O O O O O O Si O O Si Si Hf O O Hf O Hf Hf O O O O O O Hf O Hf O O O O O Hf Hf O Hf Hf O O Hf Hf O O Hf Hf Hf O O Hf O Hf O O O O O O Hf Hf O O O Hf O Hf O O O O O O O O O O O O Hf O O O Hf Hf O Ge O Po O O Po O O Ge O O O Ge O Ge O O Ge O Ge O O O", "tags": "111000110001001010101111110011110111101001001100010100001011100110110101222222112212222211212222122111211211212111222212121211211121111121121121111111111111111111111111", "positions_angstrom": [[7.344, 2.854, 10.215], [3.44, 5.399, 9.834], [0.548, 6.232, 10.67], [10.055, 2.446, 8.832], [4.059, 4.326, 5.882], [10.076, 6.903, 7.674], [3.345, 6.156, 11.254], [9.092, 3.614, 12.173], [9.13, 8.247, 5.795], [6.52, 6.773, 7.637], [8.006, 0.011, 5.727], [4.379, 8.826, 10.429], [5.602, 4.932, 5.816], [1.937, 6.441, 5.574], [1.154, 7.317, 9.624], [5.473, 0.71, 6.464], [6.193, 5.404, 11.77], [7.048, 4.171, 7.869], [7.172, 6.712, 12.0], [9.766, 10.467, 7.58], [8.866, 0.322, 9.977], [5.626, 8.056, 9.804], [3.716, 9.65, 9.205], [3.054, 0.632, 9.254], [4.896, 3.308, 9.148], [9.768, 6.88, 11.397], [3.003, 5.303, 5.036], [2.064, 6.485, 7.199], [8.769, 0.131, 11.57], [6.552, 3.952, 12.423], [2.118, 3.271, 9.11], [7.151, 6.224, 14.691], [3.913, 1.186, 6.308], [8.312, 7.594, 11.228], [6.424, 3.84, 9.326], [4.734, 9.811, 11.675], [1.776, 5.9, 11.742], [9.46, 9.825, 6.09], [6.317, 5.233, 10.156], [7.665, 1.368, 7.922], [1.809, 9.397, 5.831], [8.101, 7.734, 9.619], [6.841, 5.403, 6.813], [6.835, 9.361, 7.84], [8.269, 9.1, 11.898], [0.63, 3.254, 9.759], [6.793, 7.977, 8.696], [0.389, 10.054, 5.306], [3.007, 0.001, 5.599], [3.953, 0.711, 11.982], [3.948, 2.685, 5.59], [3.499, 4.095, 8.895], [1.074, 7.456, 8.034], [0.328, 6.162, 5.269], [9.141, 1.09, 8.596], [9.542, 6.713, 6.147], [4.728, 1.458, 13.165], [3.537, 4.511, 7.362], [3.85, 1.4, 10.487], [6.662, 2.39, 15.17], [0.177, 4.8, 9.988], [3.166, 1.264, 7.754], [1.465, 8.93, 7.394], [0.864, 2.488, 11.192], [4.626, 5.728, 12.164], [2.218, 7.992, 5.069], [10.325, 0.228, 12.055], [7.72, 2.919, 11.83], [8.254, 5.712, 6.034], [1.531, 0.432, 9.849], [6.946, 0.243, 6.97], [1.138, 0.881, 11.388], [9.482, 8.812, 23.707], [2.478, 2.314, 22.138], [7.727, 4.718, 24.134], [7.73, 0.904, 22.619], [9.476, 2.317, 22.135], [4.229, 0.904, 22.622], [2.941, 4.579, 16.029], [9.593, 2.217, 17.678], [2.478, 7.562, 22.122], [0.73, 9.956, 24.139], [0.978, 8.752, 20.062], [7.733, 9.961, 24.14], [9.48, 5.035, 22.319], [5.98, 8.813, 23.711], [5.978, 10.289, 22.33], [0.731, 6.15, 22.602], [8.536, 7.78, 16.135], [7.656, 4.618, 16.794], [4.226, 9.96, 24.144], [2.209, 0.752, 18.165], [9.485, 7.563, 22.119], [2.48, 3.568, 23.72], [5.979, 3.571, 23.715], [7.727, 2.275, 24.091], [4.575, 5.197, 19.018], [9.478, 3.569, 23.717], [9.481, 10.289, 22.323], [5.207, 7.896, 16.159], [5.829, 2.201, 20.026], [8.923, 5.761, 15.704], [4.231, 2.273, 24.095], [4.005, 3.322, 19.66], [6.323, 7.941, 20.046], [0.73, 0.903, 22.617], [0.626, 4.855, 18.856], [3.196, 8.144, 18.247], [0.73, 7.514, 24.078], [9.516, 8.96, 20.384], [0.73, 4.712, 24.135], [2.334, 7.396, 19.912], [10.196, 5.922, 14.16], [4.306, 6.657, 20.453], [5.98, 5.036, 22.314], [7.732, 7.52, 24.073], [5.975, 2.315, 22.135], [2.481, 5.033, 22.321], [2.468, 1.726, 19.897], [7.73, 6.153, 22.6], [9.3, 10.416, 18.935], [4.231, 4.717, 24.136], [1.059, 3.112, 19.591], [2.479, 8.811, 23.71], [0.656, 0.915, 20.558], [6.131, 3.385, 16.838], [0.725, 2.27, 24.092], [4.3, 0.937, 20.49], [1.325, 3.841, 16.986], [2.573, 5.59, 18.6], [5.982, 7.566, 22.121], [6.161, 6.501, 18.552], [8.699, 7.934, 18.745], [9.217, 4.104, 19.557], [7.71, 1.562, 20.407], [2.821, 6.543, 15.805], [4.233, 7.519, 24.073], [9.785, 5.771, 17.556], [7.984, 5.488, 18.776], [2.48, 10.287, 22.326], [2.683, 9.447, 15.877], [4.722, 4.814, 17.036], [4.23, 6.152, 22.6], [9.596, 2.003, 19.717], [2.245, 4.149, 14.262], [6.066, 10.452, 17.363], [9.834, 3.535, 15.145], [0.361, 4.194, 13.422], [1.013, 1.242, 15.708], [4.19, 2.79, 15.776], [6.83, 8.154, 15.017], [6.402, 3.959, 19.013], [7.809, 1.29, 12.207], [1.524, 10.406, 16.793], [5.225, 0.082, 15.765], [6.01, 1.616, 17.972], [0.8, 6.111, 20.407], [0.166, 2.592, 16.415], [2.374, 0.547, 12.38], [3.438, 7.993, 16.543], [5.755, 9.416, 18.681], [7.644, 10.01, 16.662], [5.128, 1.615, 14.865], [7.605, 9.162, 20.853], [9.032, 9.232, 17.54], [0.142, 9.308, 16.838], [3.388, 7.744, 11.065], [7.667, 6.368, 20.546]]}, "run_times": ["melt and quench of 2 cells with the learned potential PET-MAD, 64 runs (168 atoms): 3,401 to 5,595 s each on 4 vCPUs (AMD EPYC, Intel Xeon).", "r²SCAN relaxation, 128 runs (168 atoms): 415 to 2,333 s each on 16 vCPUs (AMD EPYC, Intel Xeon).", "HSE06 single point, 4 runs (168 atoms): 967 to 1,011 s each on 16 vCPUs (AMD EPYC)."]}